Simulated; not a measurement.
{"formula": "Gd2V2O7", "space_group": "Fd-3m", "property": "effective masses", "method": {"name": "r²SCAN+U without spin–orbit coupling or phonons, as the bare bands' conductivity masses, averaged over each edge's carriers at 300 K", "program": "The DFT code and BoltzTraP2 26.3.1"}, "notes": ["The distance to the next band is the least at one k-point, among the states within 0.1 eV of the edge.", "The masses are averaged over magnetic domains.", "A density-of-states mass is that of one band with both spins which would hold as many carriers.", "Spin–orbit coupling on its heavy atoms can change the masses markedly.", "The moments are held in their order, which a real crystal may have lost at 300 K. Another order, even of nearly the same energy, can halve or double a heavy mass.", "These masses can depend strongly on the U, and with the same U two codes differed by a quarter in one of our tests. Real carriers in such a crystal may hop as small polarons, which are left out.", "Coordinates of k are in the reciprocal axes of the conventional cell.", "The remaining notes are on the crystal's structure and ground state.", "In our tests on oxides, the gap in r²SCAN with a U missed measured ones by 0.5 eV on average, and was about as often too wide as too narrow.", "r²SCAN+U can choose the wrong magnetic order, or give one to a crystal that really has none."], "caution": "Some of these results are doubtful; see the notes after them.", "values": {"electron_mass_mₑ": 0.61, "electron_density_of_states_mass_mₑ": 0.57, "effective_density_of_conduction_states_at_300_K_per_cm3": 1.1e+19, "conduction_bottom_at": "Γ", "distance_to_the_next_conduction_band_of_its_spin_eV": 0.0, "distance_to_the_conduction_bottom_of_the_other_spin_eV": 1.03, "hole_mass_mₑ": 10, "hole_density_of_states_mass_mₑ": 15, "effective_density_of_valence_states_at_300_K_per_cm3": 1.4e+21, "valence_top_at": "near k = (0.83, 0.5, 0)", "distance_to_the_next_valence_band_of_its_spin_eV": 0.0, "distance_to_the_valence_top_of_the_other_spin_eV": 1.25}, "structure": {"origin_choice": 2, "cell": {"a": 10.087}, "sites": [["Gd", "16c", 0, 0, 0], ["V", "16d", 0.5, 0.5, 0.5], ["O", "8a", 0.125, 0.125, 0.125], ["O", "48f", 0.4221, 0.125, 0.125]], "relaxed_in": "r²SCAN+U (U = 1 eV on V)", "starting_structure": "a calculated one from the Alexandria database"}, "ground_state": {"method": "r²SCAN+U", "program": "dft", "energy_above_hull_meV_per_atom": 61, "magnetic_order": "ferrimagnetic", "kind_of_order_is_decided_in_this_method": false}, "notes_on_the_results": {"notes": ["Two bands of one spin meet at the conduction bottom.", "The gap of these bands, 0.40 eV, is well under HSE06's, 1.95, but HSE06 can overstate the gaps of such compounds, so either may be the nearer.", "The real crystal may be a metal, without these band edges.", "The remaining notes are on the crystal's structure and ground state.", "Learned potentials relaxed some other structures of this formula and put them higher, and DFT didn't calculate them, so one may still be lower.", "The magnetic order is undecided, since the lowest states are too close to rank with confidence."], "on_the_method": {"known_error": "We have no test on magnets or on bands as narrow as its holes', whose masses depend strongly on the functional and the U, and whose real carriers often hop as small polarons."}}, "run_times": {"this_property": ["r²SCAN+U single point with band energies, 7 runs (22 atoms, 6×6×6 k-mesh, spin-polarised): from 21 s (bands at 1 k-point) to 1.7 min (bands at 320 k-points) on 16 vCPUs (AMD EPYC), summing to 6.3 min.", "BoltzTraP2, band interpolation and Boltzmann transport (22 atoms, 6 bands, 515 irreducible k-points): 20 s on 4 vCPUs (AMD EPYC).", "Together these used 1.7 vCPU-hours."]}}